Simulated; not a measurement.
{"fragment": "cyclo[CCHCHCHCH]", "formula": "C5H4", "face": "NiSi(010)", "about": "Part of a network of reactions for the thermal atomic layer deposition of NiSi on itself. The slab was cut from the crystal at rev-vdW-DF2's lattice (a = 5.156, b = 3.364, c = 5.600 Å), and is 6.7 Å thick, with its lowest 40% of atoms held and Ni and Si outermost. In rev-vdW-DF2 its surface energy is 16% above that of the lowest face that was tried, (111), at chemical potentials midway between those of the film's equilibria with its two neighbouring solids. In rev-vdW-DF2's tests of this slab with Cl, CO and an adatom, a finer k-mesh than the energies' moved an energy of adsorption by up to 0.01 eV (0.9%), a wider cell (where the site was the same) by 0.05 eV (3.9%), and more held layers by 0.03 eV (2.3%), where the percentages are of those energies' mean size. Large adsorbates in the wide cell also shift the top atoms sideways, by up to 0.5 Å, which those tests don't cover. ", "method": "Plane-wave PAW DFT. rev-vdW-DF2 made the structures and vibrations, from starts that learned potentials proposed, and r²SCAN+rVV10, optB88-vdW and RPBE are single points on those structures. optB88-vdW is close kin to rev-vdW-DF2, so their agreement shows little, and RPBE has no dispersion, so it binds large fragments too weakly. A star marks what is adsorbed. Each fragment is alone in its cell on a clean face, where a film that grows is crowded and rough. Energies are electronic, with no zero-point energy unless they say so. The slab is Ni40Si40, with its lowest 32 atoms held, in a cell of 1.16 nm² by 25 Å, with a dipole correction. Its k-mesh is 2×2 shifted for structures and 3×3 shifted for energies, which are extrapolated from a Gaussian smearing of 0.2 eV. Each energy had a search for lower electronic states. rev-vdW-DF2's also tested for a magnet, and the other methods have spin only where it found one. Free molecules and solids were relaxed in rev-vdW-DF2 too, in cells and meshes of their own, and each method has one cutoff for them and the slab. Atoms count as bonded within 1.22 times the sum of their covalent radii plus 0.1 Å, and hollows of different stacking aren't told apart. Wavenumbers are with the slab held still, so by the reduced mass the stretch of a bond to one of its atoms is too low, by up to about half where that atom is much the lighter.", "search": "The learned potential PET-MAD relaxed 112 starts, which were made by docking it at random sites. It then tried 96 changes to the lowest. Another learned potential relaxed 144 more starts. DFT relaxed 5 of the proposed structures.", "known_errors": ["Against 9 binding energies of H, O and small molecules on Ru, Rh and Ir, derived from measurements, the mean absolute error was 0.33 eV (29% of the mean size) in rev-vdW-DF2, 0.49 (43%) in r²SCAN+rVV10, 0.33 (29%) in optB88-vdW and 0.29 (25%) in RPBE. In rev-vdW-DF2, all of them were too strong. RPBE's error is mostly that of NH₃ and two alkanes, which it binds too weakly or not at all. In rev-vdW-DF2, 7 differences between them of over 0.2 eV (0.61 on average) were 25% off, and 100% had the right sign. So rev-vdW-DF2 missed our pass mark (0.2 eV and 25%, with differences under 50% off and 85% right in sign). Trends between faces are barely tested. No measured case had a halogen, a precursor or a large ligand, or was on Mo or a compound.", "A random 75 early fragments were searched again, about three times as hard and from another seed. In rev-vdW-DF2 that found a state over 0.1 eV lower (3% of a mean formation energy) in 6 of them, by at most 0.8 eV. The larger ones among them had had about 50 to 65 starts on PET-MAD, where later ones have 112."], "formation_energy_eV": {"reaction": "5 CH4(g) → cyclo[CCHCHCHCH]* + 8 H2(g)", "rev-vdW-DF2": 4.95, "r²SCAN+rVV10": 5.47, "optB88-vdW": 4.95, "RPBE": 6.47, "range": "1.52 eV, 28% of their mean size (0.52 eV without RPBE)", "signs": "agree"}, "in_rev-vdW-DF2": {"bonded": "C to 2 Si; C to 1 Si; C to 1 Ni", "bonds_to_the_slab_Å": {"C1–Si(s)": [1.91, 2.4], "C2–Si(s)": [1.99], "C8–Ni(s)": [2.26]}, "own_bonds_Å": {"C1–C2": 1.5, "C2–H3": 1.09, "C2–C4": 1.46, "C4–H5": 1.09, "C4–C6": 1.37, "C6–H7": 1.09, "C1–C8": 1.43, "C6–C8": 1.44, "C8–H9": 1.09}, "bader_charge_e": -1.23, "bader_charges_e": {"C1": -0.74, "C2": -0.53, "H3": 0.05, "C4": -0.04, "H5": 0.05, "C6": -0.03, "H7": 0.05, "C8": -0.11, "H9": 0.06}, "work_function_eV": {"clean": 5.01, "with_it": 4.56}, "d_band_centre_of_the_bonded_atoms_when_clean_eV": -1.77, "largest_move_of_a_slab_atom_Å": 0.15, "poses_and_their_eV_above_it_on_the_structures_mesh": [["C to 2 Si; C to 1 Si; C to 1 Ni", 0.0], ["C to 1 Ni and 1 Si; C to 1 Ni; C to 1 Si", 0.03], ["C to 1 Si (×2)", 0.16], ["C to 1 Ni and 1 Si; C to 1 Ni; C to 1 Si (×2)", 0.17], ["C to 1 Si (×2); C to 1 Ni (×2)", 0.3]], "structure_Å": "C1 0.00 0.00 1.30; C2 -0.15 -1.43 1.73; H3 -1.15 -1.87 1.78; C4 0.83 -1.65 2.79; H5 0.95 -2.59 3.31; C6 1.60 -0.53 2.92; H7 2.46 -0.41 3.58; C8 1.14 0.49 2.01; H9 1.43 1.54 2.06; Si(s) 0.73 -1.88 0.01; Si(s) -1.24 0.78 0.07; Ni(s) 2.12 -0.01 0.04"}, "run_times": ["a search for a fragment's poses with the learned potential PET-MAD (89 atoms): 948 s on 16 vCPUs (Intel Xeon).", "relaxations with a learned potential, and not DFT (89 atoms): 23 s on one shared H100.", "rev-vdW-DF2 relaxation of a slab, 6 runs (80 to 89 atoms): 40 to 616 s each on 16 vCPUs (AMD EPYC, Intel Xeon).", "rev-vdW-DF2 single point on a slab, with a search for lower electronic states, 4 runs (80 to 89 atoms): 38 to 652 s each on 16 vCPUs (AMD EPYC, Intel Xeon).", "r²SCAN+rVV10 single point on a slab, with a search for lower electronic states, 2 runs (80 to 89 atoms): 477 to 599 s each on 16 vCPUs (Intel Xeon).", "optB88-vdW single point on a slab, with a search for lower electronic states, 2 runs (80 to 89 atoms): 35 to 70 s each on 16 vCPUs (AMD EPYC, Intel Xeon).", "RPBE single point on a slab, with a search for lower electronic states, 2 runs (80 to 89 atoms): 28 to 88 s each on 16 vCPUs (AMD EPYC, Intel Xeon).", "rev-vdW-DF2 force constants of an adsorbate by finite differences in the DFT code, 2 runs (89 atoms): 1,537 to 1,799 s each on 16 vCPUs (Intel Xeon)."]}